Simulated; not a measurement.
{"subject": "cubic BN with Si on 3.12% of the N sites (2.7×10²¹ cm⁻³)", "series": ["Dopants on 3.12% of the N sites of cubic BN (2.7×10²¹ cm⁻³)", "Si on N in cubic BN"], "host": {"name": "cubic BN", "space_group": "F-43m", "conventional_vectors_ang": {"a": [3.61, 0.0, 0.0], "b": [0.0, 3.61, 0.0], "c": [0.0, 0.0, 3.61]}, "about": "Its lattice was relaxed beforehand in our DFT code, with r²SCAN.", "conduction_edge_at": "X", "valence_edge_at": "Γ"}, "cell": {"about": "One neutral dopant in a periodic cell with the undoped lattice, so the dopants form an ordered array, all of them substitutional, with no pairs, clusters or compensating defects. It doesn't show whether so much can be dissolved, or how much of it would be active in a real sample. In particular, one neutral dopant can't form a negative DX centre by taking another's electron.", "formula": "B32N31Si", "nearest_dopants_apart_ang": 7.2, "vectors_ang": [[7.219, 0.0, 0.0], [0.0, 7.219, 0.0], [0.0, 0.0, 7.219]]}, "structure": {"method": "r²SCAN in VASP 6.6.1 (our patched build), on a k-mesh of 4×4×4, shifted off Γ, with our own optimiser. PBEsol first relaxed 6 starts with no symmetry in a cell of 64 atoms: the dopant on its site, with its neighbours moved out or in, with a bond broken in either of two ways, and shaken. r²SCAN then relaxed the lowest few there, each with the symmetry that it nearly had, and the best once more with no symmetry and a bond stretched. A form with less symmetry is taken only if it's lower by about 0.03 eV. In r²SCAN, a dopant whose valence differs from the replaced atom's began with a moment, and unless one is given lost it, or was lower without it. A hybrid's own relaxation, which wasn't run, might trap a carrier that this leaves free.", "site": "N site, beside 4 B", "point_group": "3m", "keeps_the_site's_symmetry": false, "dopant's_move_ang": 0.04, "bonds_ang": ["B 1.785", "B 1.785", "B 1.785", "B 1.884"], "moment_bohr_magnetons": 1.0, "the_replaced_atom's_bonds_ang": ["B 1.563", "B 1.563", "B 1.563", "B 1.563"], "atoms_near_the_dopant_ang": ["Si 0.000 0.000 0.000", "B -0.997 0.997 1.094", "B -0.997 -1.094 -0.997", "B 1.094 0.997 -0.997", "B 1.088 -1.088 1.088", "N 0.033 1.819 -1.819", "N -1.819 -0.034 -1.819", "N -1.819 1.819 0.033", "N 0.022 -1.856 1.856", "N 1.856 -0.022 1.856", "N 1.856 -1.856 0.022", "N 0.020 1.835 1.890", "N 0.020 -1.891 -1.835", "N 1.891 -0.020 -1.835", "N 1.891 1.835 0.020", "N -1.835 -0.020 1.890", "N -1.835 -1.891 0.020", "B -0.880 0.880 -2.686", "B -0.880 2.686 -0.880", "B -2.686 0.880 -0.880", "B 0.932 2.691 0.932", "B 0.932 -0.932 -2.691", "B -2.691 -0.932 0.932", "B -0.891 -2.748 0.923", "B -0.891 -0.923 2.748", "B 0.923 0.891 2.748", "B 0.923 -2.748 -0.891", "B 2.748 0.891 0.923", "B 2.748 -0.923 -0.891", "N 0.025 -0.025 -3.582", "N 0.025 3.582 0.025", "N -3.582 -0.025 0.025"], "other_forms": [{"energy_over_it_eV": 0.15, "site": "N site, beside 4 B", "point_group": "-43m", "keeps_the_site's_symmetry": true, "dopant's_move_ang": 0.0, "bonds_ang": ["B 1.806", "B 1.806", "B 1.806", "B 1.806"], "moment_bohr_magnetons": 1.0}], "notes": ["Another site or form lies close, and the other methods might prefer it."]}, "lattice_strain": {"method": "r²SCAN in VASP 6.6.1 (our patched build): the doped cell's stress, less the undoped cell's and corrected for the plane waves' cutoff and the forces left on its atoms, over the host's stiffness. This is the strain that would free the cell, to first order, averaged over the dopant's orientations. It includes the free carriers' own effect. The bands below are at the undoped lattice, and the gap's further change is the undoped host's under this strain, in r²SCAN.", "known_error": "Against measured lattices, for 17 dopants in Si, Ge, diamond, GaAs, GaSb and two oxides, the median error in the strain over the dopants' density was 0.25 Å³, or 9%, with every sign right, which passed our check. In those oxides, Nb's in SrTiO₃ was 1% too large, and Sn's in In₂O₃ 37% too small. It has no layered host.", "mean_linear_strain_percent": 1.105, "linear_strain_over_the_dopants'_density_ang3": 4.16, "gap's_further_change_eV": -0.043}, "bands": {"method": "Each method is a self-consistent run in VASP 6.6.1 (our patched build) on the structure above, with a Gaussian smearing of 0.08 eV and no spin–orbit coupling. Our own script unfolds its orbitals by projecting them on the host's Bloch states. A doped cell's band edge is where most of the weight of the host's edge state has gone, so the dopant's own states may lie in the gap beyond it. Where the dopant splits degenerate states, an edge or valley is the mean of those that fold onto one k-point of the cell. Changes are from the same cell with no dopant, and an edge's own shift is against the mean potential at the cores of the host's atoms beyond the dopant's neighbours. A share on an atom is that of the weight within all the atoms' spheres. Carriers count as free where over half of their orbital (or 35%, if that gives a whole number of them) lies on the host's few states nearest the edge, or nearly all on its nearest dozen, and the edge itself holds some. Two filled orbitals that share one such state evenly count as one. The plane waves reach 430 eV, with the PAW files B_GW, N_GW and Si_GW. Levels are from the doped cell's valence edge, and their ranges are over the k-points that were run. The dopant's own are the states with over a quarter of their weight on it, within the energies that were looked at.", "known_error": "Which of a dopant's carriers are bound, and its own levels, weren't checked against measurements, and one dopant in a cell can't be a mixture of charge states. Mo on 6.25% of In₂O₃'s In sites has no free electrons here in HSE06, though measured Mo-doped films have 2 to 5×10²⁰ cm⁻³. In our tests on F in ZnO and Al in Si, a cutoff of 620 eV with finer grids moved the meta-GGAs' change of gap, Fermi level and mass by at most 1%. For Al in 54 atoms of Si, a finer k-mesh moved HSE06's by 3%, 1% and under 1%. The array's shape matters. For 147 dopants in two shapes of cell, scaled to one concentration, r²SCAN's change of gap differed by a median of 0.012 eV (28% of it), and for one in ten by over 0.04 eV, or more than its own size.", "HSE06, a screened hybrid": {"k_mesh": "3×3×3, through Γ", "spin": "It was started with a moment, and the array's moments are all parallel. An edge's level is the two spins' mean.", "outcome": "It gives no free carriers.", "moment_bohr_magnetons": {"cell": 1.0, "in_the_dopant's_sphere": 0.21, "in_its_neighbours'": 0.29}, "undoped_gap_eV": 5.785, "gap_change_eV": 0.418, "conduction_edge": {"shift_eV": -0.008, "weight_kept_percent": 96, "on_the_dopant_percent": 4.1, "minority_spin_over_majority_eV": 0.036}, "valence_edge": {"shift_eV": -0.426, "weight_kept_percent": 69, "on_the_dopant_percent": 2.7, "split_in_the_majority_spin_between": [{"shift_eV": -0.503, "weight_percent": 21}, {"shift_eV": -0.444, "weight_percent": 48}, {"shift_eV": 1.441, "weight_percent": 11}, {"shift_eV": 1.669, "weight_percent": 16}], "minority_spin_over_majority_eV": 0.072}, "gap_between_the_cell's_filled_and_empty_bands_at_the_k_points_run_eV": 1.259, "valence_band_at_the_level_that_one_hole_for_each_dopant_would_reach": {"slope_over_the_undoped_band's": 0.82, "at_each_pair_of_k_points": [0.91, 0.85, 0.78, 0.78], "with_only_the_seven_nearest_put_down_to_the_array": 0.77, "with_the_array's_own_slowing": 0.63, "weight_kept_percent": 68, "on_the_dopant_percent": 1.4, "mostly_in_its_shell": "p", "on_the_replaced_atom_when_undoped_percent": 2.6}, "impurity_bands_in_the_gap": [{"spin": "majority", "mean_eV": 1.49, "range_eV": [1.33, 1.87], "filled_percent": 100, "on_the_dopant_percent": 25, "on_its_neighbours_percent": 32, "can_hold_electrons": 1}, {"spin": "majority", "mean_eV": 1.86, "range_eV": [1.71, 2.1], "filled_percent": 100, "on_the_dopant_percent": 26, "on_its_neighbours_percent": 31, "can_hold_electrons": 2}, {"spin": "minority", "mean_eV": 1.97, "range_eV": [1.76, 2.23], "filled_percent": 100, "on_the_dopant_percent": 27, "on_its_neighbours_percent": 33, "can_hold_electrons": 2}, {"spin": "minority", "mean_eV": 3.64, "range_eV": [3.49, 3.91], "filled_percent": 0, "on_the_dopant_percent": 28, "on_its_neighbours_percent": 34, "can_hold_electrons": 1}], "dopant's_own_levels": [{"shell": "p", "lies": "in the gap", "spin": "majority", "mean_eV": 1.84, "range_eV": [1.72, 1.96], "filled_percent": 100, "on_the_dopant_percent": 27}, {"shell": "p", "lies": "in the gap", "spin": "minority", "mean_eV": 1.96, "range_eV": [1.78, 2.23], "filled_percent": 100, "on_the_dopant_percent": 27}, {"shell": "p", "lies": "in the gap", "spin": "minority", "mean_eV": 3.64, "range_eV": [3.49, 3.91], "filled_percent": 0, "on_the_dopant_percent": 28}], "energies_looked_at_eV": [-1.0, 9.7], "notes": ["The cell's own gap is narrower than that between these edges, since other states lie between them."]}, "r²SCAN, a meta-GGA": {"k_mesh": "6×6×6, shifted off Γ", "spin": "It was started with a moment, and the array's moments are all parallel. An edge's level is the two spins' mean.", "outcome": "It gives no free carriers.", "moment_bohr_magnetons": {"cell": 1.0, "in_the_dopant's_sphere": 0.21, "in_its_neighbours'": 0.29}, "undoped_gap_eV": 4.99, "gap_change_eV": 0.414, "conduction_edge": {"shift_eV": 0.0, "weight_kept_percent": 96, "on_the_dopant_percent": 4.1, "minority_spin_over_majority_eV": 0.043}, "valence_edge": {"shift_eV": -0.414, "weight_kept_percent": 69, "on_the_dopant_percent": 2.8, "split_in_the_majority_spin_between": [{"shift_eV": -0.49, "weight_percent": 21}, {"shift_eV": -0.427, "weight_percent": 48}, {"shift_eV": 1.372, "weight_percent": 11}, {"shift_eV": 1.625, "weight_percent": 16}], "minority_spin_over_majority_eV": 0.065}, "gap_between_the_cell's_filled_and_empty_bands_at_the_k_points_run_eV": 0.444, "valence_band_at_the_level_that_one_hole_for_each_dopant_would_reach": {"slope_over_the_undoped_band's": 0.81, "at_each_pair_of_k_points": [0.91, 0.86, 0.77, 0.78], "with_only_the_seven_nearest_put_down_to_the_array": 0.77, "with_the_array's_own_slowing": 0.62, "weight_kept_percent": 66, "on_the_dopant_percent": 1.4, "mostly_in_its_shell": "p", "on_the_replaced_atom_when_undoped_percent": 2.6}, "impurity_bands_in_the_gap": [{"spin": "majority", "mean_eV": 1.42, "range_eV": [1.15, 1.79], "filled_percent": 100, "on_the_dopant_percent": 24, "on_its_neighbours_percent": 31, "can_hold_electrons": 1}, {"spin": "majority", "mean_eV": 1.8, "range_eV": [1.63, 2.04], "filled_percent": 100, "on_the_dopant_percent": 26, "on_its_neighbours_percent": 31, "can_hold_electrons": 2}, {"spin": "minority", "mean_eV": 1.89, "range_eV": [1.65, 2.15], "filled_percent": 100, "on_the_dopant_percent": 27, "on_its_neighbours_percent": 32, "can_hold_electrons": 2}, {"spin": "minority", "mean_eV": 2.87, "range_eV": [2.6, 3.13], "filled_percent": 0, "on_the_dopant_percent": 27, "on_its_neighbours_percent": 33, "can_hold_electrons": 1}], "dopant's_own_levels": [{"shell": "p", "lies": "in the gap", "spin": "majority", "mean_eV": 1.76, "range_eV": [1.33, 1.93], "filled_percent": 100, "on_the_dopant_percent": 26}, {"shell": "p", "lies": "in the gap", "spin": "minority", "mean_eV": 1.88, "range_eV": [1.65, 2.13], "filled_percent": 100, "on_the_dopant_percent": 27}, {"shell": "p", "lies": "in the gap", "spin": "minority", "mean_eV": 2.87, "range_eV": [2.6, 3.09], "filled_percent": 0, "on_the_dopant_percent": 27}], "energies_looked_at_eV": [-1.1, 8.9], "notes": ["The cell's own gap is narrower than that between these edges, since other states lie between them."]}, "TASK, a meta-GGA made for band gaps": {"k_mesh": "6×6×6, shifted off Γ", "spin": "It was started with a moment, and the array's moments are all parallel. An edge's level is the two spins' mean.", "outcome": "It gives no free carriers.", "moment_bohr_magnetons": {"cell": 1.0, "in_the_dopant's_sphere": 0.22, "in_its_neighbours'": 0.29}, "undoped_gap_eV": 5.444, "gap_change_eV": 0.409, "conduction_edge": {"shift_eV": -0.012, "weight_kept_percent": 96, "on_the_dopant_percent": 4.3, "minority_spin_over_majority_eV": 0.056}, "valence_edge": {"shift_eV": -0.421, "weight_kept_percent": 69, "on_the_dopant_percent": 2.7, "split_in_the_majority_spin_between": [{"shift_eV": -0.49, "weight_percent": 21}, {"shift_eV": -0.441, "weight_percent": 48}, {"shift_eV": 1.552, "weight_percent": 11}, {"shift_eV": 1.726, "weight_percent": 16}], "minority_spin_over_majority_eV": 0.07}, "gap_between_the_cell's_filled_and_empty_bands_at_the_k_points_run_eV": 0.436, "valence_band_at_the_level_that_one_hole_for_each_dopant_would_reach": {"slope_over_the_undoped_band's": 0.81, "at_each_pair_of_k_points": [0.91, 0.86, 0.76, 0.77], "with_only_the_seven_nearest_put_down_to_the_array": 0.76, "with_the_array's_own_slowing": 0.62, "weight_kept_percent": 66, "on_the_dopant_percent": 1.4, "mostly_in_its_shell": "p", "on_the_replaced_atom_when_undoped_percent": 2.7}, "impurity_bands_in_the_gap": [{"spin": "majority", "mean_eV": 1.57, "range_eV": [1.31, 1.97], "filled_percent": 100, "on_the_dopant_percent": 25, "on_its_neighbours_percent": 31, "can_hold_electrons": 1}, {"spin": "majority", "mean_eV": 1.91, "range_eV": [1.73, 2.15], "filled_percent": 100, "on_the_dopant_percent": 26, "on_its_neighbours_percent": 29, "can_hold_electrons": 2}, {"spin": "minority", "mean_eV": 2.03, "range_eV": [1.77, 2.31], "filled_percent": 100, "on_the_dopant_percent": 27, "on_its_neighbours_percent": 32, "can_hold_electrons": 2}, {"spin": "minority", "mean_eV": 3.03, "range_eV": [2.74, 3.31], "filled_percent": 0, "on_the_dopant_percent": 27, "on_its_neighbours_percent": 32, "can_hold_electrons": 1}], "dopant's_own_levels": [{"shell": "p", "lies": "in the gap", "spin": "majority", "mean_eV": 1.81, "range_eV": [1.31, 2.12], "filled_percent": 100, "on_the_dopant_percent": 26}, {"shell": "p", "lies": "in the gap", "spin": "minority", "mean_eV": 2.02, "range_eV": [1.77, 2.28], "filled_percent": 100, "on_the_dopant_percent": 27}, {"shell": "p", "lies": "in the gap", "spin": "minority", "mean_eV": 3.03, "range_eV": [2.74, 3.27], "filled_percent": 0, "on_the_dopant_percent": 27}], "energies_looked_at_eV": [-1.1, 9.4], "notes": ["The cell's own gap is narrower than that between these edges, since other states lie between them."]}, "LAK, a meta-GGA made for gaps and bonding": {"k_mesh": "6×6×6, shifted off Γ", "spin": "It was started with a moment, and the array's moments are all parallel. An edge's level is the two spins' mean.", "outcome": "It gives no free carriers.", "moment_bohr_magnetons": {"cell": 1.0, "in_the_dopant's_sphere": 0.22, "in_its_neighbours'": 0.29}, "undoped_gap_eV": 5.528, "gap_change_eV": 0.394, "conduction_edge": {"shift_eV": -0.027, "weight_kept_percent": 96, "on_the_dopant_percent": 4.2, "minority_spin_over_majority_eV": 0.051}, "valence_edge": {"shift_eV": -0.421, "weight_kept_percent": 69, "on_the_dopant_percent": 2.8, "split_in_the_majority_spin_between": [{"shift_eV": -0.498, "weight_percent": 21}, {"shift_eV": -0.436, "weight_percent": 48}, {"shift_eV": 1.407, "weight_percent": 11}, {"shift_eV": 1.653, "weight_percent": 16}], "minority_spin_over_majority_eV": 0.068}, "gap_between_the_cell's_filled_and_empty_bands_at_the_k_points_run_eV": 0.461, "valence_band_at_the_level_that_one_hole_for_each_dopant_would_reach": {"slope_over_the_undoped_band's": 0.81, "at_each_pair_of_k_points": [0.9, 0.85, 0.76, 0.77], "with_only_the_seven_nearest_put_down_to_the_array": 0.76, "with_the_array's_own_slowing": 0.61, "weight_kept_percent": 66, "on_the_dopant_percent": 1.5, "mostly_in_its_shell": "p", "on_the_replaced_atom_when_undoped_percent": 2.6}, "impurity_bands_in_the_gap": [{"spin": "majority", "mean_eV": 1.47, "range_eV": [1.2, 1.83], "filled_percent": 100, "on_the_dopant_percent": 25, "on_its_neighbours_percent": 31, "can_hold_electrons": 1}, {"spin": "majority", "mean_eV": 1.84, "range_eV": [1.66, 2.07], "filled_percent": 100, "on_the_dopant_percent": 26, "on_its_neighbours_percent": 31, "can_hold_electrons": 2}, {"spin": "minority", "mean_eV": 1.94, "range_eV": [1.7, 2.2], "filled_percent": 100, "on_the_dopant_percent": 27, "on_its_neighbours_percent": 33, "can_hold_electrons": 2}, {"spin": "minority", "mean_eV": 2.92, "range_eV": [2.66, 3.18], "filled_percent": 0, "on_the_dopant_percent": 27, "on_its_neighbours_percent": 33, "can_hold_electrons": 1}], "dopant's_own_levels": [{"shell": "p", "lies": "in the gap", "spin": "majority", "mean_eV": 1.8, "range_eV": [1.2, 2.05], "filled_percent": 100, "on_the_dopant_percent": 26}, {"shell": "p", "lies": "in the gap", "spin": "minority", "mean_eV": 1.93, "range_eV": [1.7, 2.17], "filled_percent": 100, "on_the_dopant_percent": 27}, {"shell": "p", "lies": "in the gap", "spin": "minority", "mean_eV": 2.92, "range_eV": [2.66, 3.14], "filled_percent": 0, "on_the_dopant_percent": 27}], "energies_looked_at_eV": [-1.1, 9.4], "notes": ["The cell's own gap is narrower than that between these edges, since other states lie between them."]}, "agreement": "The methods agree on the number of free carriers. At the undoped lattice the gap widens in HSE06, r²SCAN, TASK and LAK."}, "run_times": ["PBEsol relaxation of a doped cell in VASP, 6 runs (64 atoms): 115 to 281 s each on 8 vCPUs (AMD EPYC, Intel Xeon).", "r²SCAN relaxation of a doped cell in VASP (64 atoms): 368 s on 8 vCPUs (AMD EPYC).", "r²SCAN relaxation of a doped cell in VASP (64 atoms): 2,054 s on 32 vCPUs (Intel Xeon).", "r²SCAN relaxation of a doped cell in VASP (64 atoms): 182 s on 16 vCPUs (AMD EPYC).", "r²SCAN stress of the doped cell in VASP (64 atoms): 853 s on 16 vCPUs (AMD EPYC).", "r²SCAN stress of the undoped cell in VASP (64 atoms): 207 s on 16 vCPUs (AMD EPYC).", "r²SCAN bands of the doped cell in VASP (64 atoms): 713 s on 32 vCPUs (AMD EPYC).", "r²SCAN bands of the undoped cell in VASP (64 atoms): 149 s on 16 vCPUs (AMD EPYC).", "TASK bands of the doped cell in VASP (64 atoms): 460 s on 32 vCPUs (AMD EPYC).", "TASK bands of the undoped cell in VASP (64 atoms): 167 s on 16 vCPUs (Intel Xeon).", "LAK bands of the doped cell in VASP (64 atoms): 483 s on 32 vCPUs (AMD EPYC).", "LAK bands of the undoped cell in VASP (64 atoms): 149 s on 16 vCPUs (AMD EPYC).", "HSE06 bands of the doped cell in VASP (64 atoms): 4,450 s on 32 vCPUs (AMD EPYC).", "HSE06 bands of the undoped cell in VASP (64 atoms): 1,611 s on 32 vCPUs (AMD EPYC)."]}